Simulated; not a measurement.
{"formula": "Cs2Rb6KF", "space_group": "P1", "property": "relaxed structure and formation energy", "method": {"name": "r²SCAN", "program": "dft", "known_error": "On alloys and other crystals with few anions or none in our tests, it missed measured formation enthalpies by 0.05 eV per atom and volumes by 1.5% on average. Its competing phases and elements may have used any of our builds. Put on one zero, their energies agreed within 0.13 meV per atom in nine of ten, but about one magnetic run in fifty ended in another state."}, "notes": ["The hull is built from a list of measured and predicted phases of these elements, in the same method. Most of those were relaxed by a learned potential and then loosely by DFT, which in a few left the potential's cell as it was.", "The states at the Fermi level are averaged over about 0.1 eV.", "A label such as Cs1 counts that element's sites, in the structure's order.", "The formation energy is relative to bcc Cs, bcc Rb, bcc K and F₂ molecules.", "Our list of phases has no other structure of this formula, so none was compared."], "caution": "Some of these results are doubtful; see the notes after them.", "structure": {"cell": {"a": 7.935, "b": 8.767, "c": 13.609, "alpha": 86.39, "beta": 71.25, "gamma": 67.14}, "sites": [["Cs", "1a", 0, 0, 0], ["Cs", "1a", 0.2456, 0.3963, 0.1181], ["Rb", "1a", 0.0737, 0.1556, 0.5862], ["Rb", "1a", 0.4498, 0.8029, 0.2608], ["Rb", "1a", 0.3625, 0.6031, 0.6654], ["Rb", "1a", 0.5705, 1.1386, 0.7336], ["Rb", "1a", 0.6901, 0.2278, 0.4016], ["Rb", "1a", 0.872, 0.6075, 0.4944], ["K", "1a", 0.7621, 0.5964, 0.8892], ["F", "1a", 0.7129, 0.3467, 0.5773]], "relaxed_in": "r²SCAN", "before_relaxation": {"source": "a calculated one from the Alexandria database", "space_group": "P1", "cell": {"a": 8.572, "b": 8.815, "c": 12.15, "alpha": 70.28, "beta": 72.57, "gamma": 86.16}, "sites": [["Cs", "1a", 0, 0, 0], ["Cs", "1a", 0.3543, 0.4646, 0.0617], ["Rb", "1a", 0.0462, 0.1358, 0.5455], ["Rb", "1a", 0.4387, 0.8659, 0.2723], ["Rb", "1a", 0.472, 0.4174, 0.6433], ["Rb", "1a", 0.565, 0.9579, 0.6618], ["Rb", "1a", 0.7388, 0.3129, 0.2965], ["Rb", "1a", 0.9235, 0.6082, 0.4457], ["K", "1a", 0.9465, 0.5869, 0.8279], ["F", "1a", 0.7529, 0.2874, 0.5245]]}}, "values": {"formation_energy_eV_per_atom": -0.529, "energy_above_hull_meV_per_atom": 61, "cohesive_energy_eV_per_atom": 1.29, "band_gap_eV": 0.0, "states_at_fermi_level_per_eV_per_atom": 0.75, "unenhanced_sommerfeld_coefficient_mJ_per_K2_per_mol_of_atoms": 1.77, "density_g_per_cm3": 1.69, "volume_Å3_per_atom": 82.4, "magnetic_order": "none", "kind_of_order_is_decided_in_this_method": false, "dimensions_of_bonding": 3, "is_polar": true, "nearest_neighbours_Å": {"Rb–F": 2.74, "Rb–Rb": 3.91, "Rb–K": 4.78, "Cs–Rb": 5.06, "Cs–K": 5.1}, "neighbours": {"Cs1": "3 K (1 at 5.10, 1 at 5.13 and 1 at 5.44 Å), 3 Cs (1 at 5.14, 1 at 5.23 and 1 at 5.37 Å) and 7 Rb at 5.19 to 5.61 Å", "Cs2": "5 Rb at 5.06 to 5.47 Å, 2 K at 5.13 and 5.41 Å and 3 Cs (1 at 5.14, 1 at 5.23 and 1 at 5.37 Å)", "Rb1": "1 F at 2.74 Å, 7 Rb at 3.91 to 4.99 Å and 1 K at 5.11 Å", "Rb2": "7 Rb at 4.91 to 5.58 Å, 1 K at 4.96 Å and 5 Cs at 5.15 to 5.64 Å", "Rb3": "1 F at 2.75 Å, 6 Rb at 3.93 to 5.27 Å, 2 K at 4.78 and 5.04 Å and 1 Cs at 5.19 Å", "Rb4": "1 F at 2.95 Å, 5 Rb at 3.91 to 5.12 Å, 1 K at 4.96 Å and 3 Cs (1 at 5.24, 1 at 5.32 and 1 at 5.51 Å)", "Rb5": "1 F at 2.75 Å, 9 Rb at 4.38 to 5.47 Å and 2 Cs at 5.37 and 5.47 Å", "Rb6": "1 F at 3.02 Å, 7 Rb (2 at 3.94 to 3.98, 1 at 4.49 and 4 at 5.10 to 5.24 Å) and 1 Cs at 5.06 Å", "K": "6 Rb at 4.78 to 5.16 Å and 3 Cs (1 at 5.10 and 2 at 5.13 Å)", "F": "5 Rb at 2.74 to 3.02 Å [FRb₅ square pyramid]"}, "lowest_mixture_of_other_formulas": [{"formula": "Rb", "share_of_atoms": 0.56}, {"formula": "Cs5Rb", "space_group": "Cmmm", "share_of_atoms": 0.24, "formation_energy_eV_per_atom": -0.018, "structure_is_from": "Alexandria"}, {"formula": "KF", "space_group": "Fm-3m", "share_of_atoms": 0.2, "formation_energy_eV_per_atom": -2.929, "structure_is_from": "the Materials Project"}], "energy_above_that_mixture_meV_per_atom": 61}, "notes_on_the_results": {"notes": ["DFT reaches this structure both by itself and after a learned potential has taken the relaxation's first steps. No distortion of lower symmetry was looked for, except any that an order of spins or orbitals brings, so the crystal may be unstable against one.", "The crystal's relaxation moved far from the starting structure.", "No moments survive from a start with parallel spins. The first, coarse run had moments, which died in the relaxation. A rougher run with a net moment of 1 μB held in the primitive cell lay 7.7 meV per atom lower, so a state with moments probably lies lower. In the run that had moments, the largest on an atom was 0.04 μB."]}, "run_times": {"relaxation_and_ground_state": ["The learned potential PET-MAD, first guess at the structure, which DFT may not use (10 atoms): 16 s on 4 vCPUs (AMD EPYC).", "r²SCAN single point, 2 runs (10 atoms, 12 k-points, spin-polarised): 69 to 88 s each on 4 vCPUs (AMD EPYC).", "r²SCAN single point, 2 runs (10 atoms, 48 k-points, light settings): 7 s and 33 s (spin-polarised) on 16 vCPUs (AMD EPYC).", "r²SCAN relaxation, 5 runs (10 atoms): from 31 s (24 k-points, spin-polarised, 2 steps) to 5.8 min (60 k-points, spin-polarised, 12 steps) on 16 vCPUs (AMD EPYC), summing to 10 min.", "r²SCAN single point with band energies (10 atoms, 75 k-points, bands at 214 k-points): 41 s on 16 vCPUs (AMD EPYC).", "Together these used 3.3 vCPU-hours."]}}